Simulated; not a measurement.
{"step": "H2* → 2 H*", "face": "Ru(0001)", "about": "Part of a network of reactions for the thermal atomic layer deposition of Ru on itself. The slab was cut from the crystal at rev-vdW-DF2's lattice (a = 2.711, c = 4.276 Å), and is 6.4 Å thick, with its lowest 50% of atoms held. In rev-vdW-DF2's tests of this slab with Cl, CO and an adatom, a finer k-mesh than the energies' moved an energy of adsorption by up to 0.01 eV (0.5%), a wider cell (where the site was the same) by 0.01 eV (0.6%), and more held layers by 0.07 eV (3.3%), where the percentages are of those energies' mean size.", "method": "Plane-wave PAW DFT in our DFT code. rev-vdW-DF2 made the structures and vibrations, from starts that learned potentials proposed, and r²SCAN+rVV10, optB88-vdW and RPBE are single points on those structures. optB88-vdW is close kin to rev-vdW-DF2, so their agreement shows little, and RPBE has no dispersion, so it binds large fragments too weakly. A star marks what is adsorbed. Each fragment is alone in its cell on a clean face, where a film that grows is crowded and rough. Energies are electronic, with no zero-point energy unless they say so. The slab is Ru64, with its lowest 32 atoms held, in a cell of 1.02 nm² by 22.5 Å, with a dipole correction. Its k-mesh is 2×2 shifted for structures and 3×3 shifted for energies, which are extrapolated from a Gaussian smearing of 0.2 eV. Each energy had a search for lower electronic states. rev-vdW-DF2's also tested for a magnet, and the other methods have spin only where it found one. Wavenumbers are with the slab held still, so by the reduced mass the stretch of a bond to one of its atoms is too low, by up to about half where that atom is much the lighter. Reactants and products are each at their lowest found, and apart, from runs that aren't among those timed here. For a metal complex that any cycle doses, a whole silane, H2, O2, O3 and N2O, that is only among the forms in which it lands from the gas. Free molecules and solids were relaxed in rev-vdW-DF2 too, in cells and meshes of their own, and each method has one cutoff for them and the slab. Atoms count as bonded within 1.22 times the sum of their covalent radii plus 0.1 Å, and hollows of different stacking aren't told apart.", "search": "The learned potential PET-MAD began 18 scans and 40 guesses with the bonds half made, and refined the lowest, which it also tried at 24 other places. Another learned potential climbed from 32 copies of the lowest tops. DFT tried 1 of the lowest paths, and a lower one may exist. Moves between sites and conformers are taken to be faster than the step. One calculator jumped between all these structures, which is the likely cause of any warning on its trajectory's energy.", "known_errors": ["Against 15 barriers of small molecules on Ru, Rh, Ir and NiAl, derived from measurements (three are those of functionals that match molecular beams, one of them RPBE), the mean absolute error was 0.41 eV (46% of the mean size) in rev-vdW-DF2, 0.50 (55%) in r²SCAN+rVV10, 0.35 (39%) in optB88-vdW and 0.16 (18%) in RPBE. On average rev-vdW-DF2 put the 7 from the gas 0.56 eV (77%) too low, the 5 splittings on the surface 0.29 eV (31%) too low and the 3 recombinations 0.28 eV (22%) too high. In rev-vdW-DF2, 29 differences between them of over 0.2 eV (0.87 on average) were 58% off, and 86% had the right sign. So rev-vdW-DF2 missed our pass mark (0.2 eV and 25%, with differences under 50% off and 85% right in sign). RPBE met it. Trends between faces are barely tested. No measured case had a halogen, a precursor or a large ligand, or was on Mo or a silicide.", "A random 162 steps were searched again on PET-MAD alone, about three times as hard and from another seed. In rev-vdW-DF2 its top was over 0.1 eV lower (about 14% of a typical barrier) in 24, and that much higher in 11. Only 10 of the lower ones were converged saddles that lead to the products, and those were at most 0.5 eV lower.", "As a test of the program alone, VASP made r²SCAN+rVV10 single points on the same structures for 1099 steps of smaller fragments without spin. Its barriers differed from our DFT code's by a mean 0.004 eV (0.6% of their mean size), and by at most 0.03."], "outcome": "The top is a saddle that was converged on DFT's forces, with a negative curvature along its mode. DFT relaxations from its two sides gave the structures before and after it. Those could stop at 0.05 eV/Å, so either may be a shelf and no true minimum.", "top_above_the_reactants_eV": {"rev-vdW-DF2": 0.04, "r²SCAN+rVV10": 0.02, "optB88-vdW": 0.05, "RPBE": 0.04, "range": "0.03 eV, of values near zero (0.03 eV without RPBE)"}, "top_above_the_free_molecule_eV": {"rev-vdW-DF2": -0.49, "r²SCAN+rVV10": -0.67, "optB88-vdW": -0.39, "RPBE": -0.25, "range": "0.42 eV, 93% of their mean size (0.28 eV without RPBE)", "signs": "agree"}, "reaction_energy_eV": {"rev-vdW-DF2": -0.71, "r²SCAN+rVV10": -0.77, "optB88-vdW": -0.67, "RPBE": -0.66, "range": "0.11 eV, 16% of their mean size (0.10 eV without RPBE)", "signs": "agree"}, "rates": {"about": "By transition-state theory, at kT/h over the highest in free energy of the top and the two sides, with no tunnelling, diffusion or count of equivalent paths. Where two fragments meet, a constant is per site, and is to be multiplied by both coverages. The adsorbate's atoms vibrate harmonically on a rigid slab, with imaginary modes and those under 50 cm⁻¹ raised to that, which understates the entropy of what is loosely bound.", "°C": [200, 300, 400], "forward": "In every method its free energy only falls, so it's at the theory's ceiling of kT/h, about 1e13 per s.", "backward": {"rev-vdW-DF2_zero_point_change_to_the_top_eV": -0.06, "rev-vdW-DF2_prefactor_over_the_top_at_300_°C_per_s": "9.0e+13", "log10_rate_constant_per_s": {"rev-vdW-DF2": [5.9, 7.5, 8.6], "r²SCAN+rVV10": [5.4, 7.0, 8.2], "optB88-vdW": [6.4, 7.9, 8.9], "RPBE": [6.5, 8.0, 9.0], "range": [1.1, 1.0, 0.8], "range_without_RPBE": [1.0, 0.9, 0.7]}}, "from_the_gas": {"about": "Of an ideal gas that is trapped at every collision, and then either leaves or takes this step, on 15 sites a nm².", "collisions_per_site_and_s_at_10_Pa": [57000.0, 52000.0, 48000.0], "log10_chance_per_collision": {"rev-vdW-DF2": [0.0, 0.0, 0.0], "r²SCAN+rVV10": [0.0, 0.0, 0.0], "optB88-vdW": [0.0, 0.0, 0.0], "RPBE": [0.0, 0.0, -0.1], "range": [0.0, 0.0, 0.1], "range_without_RPBE": [0.0, 0.0, 0.0]}}}, "in_rev-vdW-DF2": {"apart": {"H2*": "H to 1 Ru (×2)", "H*": "H to 3 Ru"}, "along_the_path": {"before": {"eV_against_the_top_on_the_structures_mesh": -0.03, "parting_H1–H2_Å": 0.92, "bonded": "H to 1 Ru (×2)"}, "top": {"eV_against_the_top_on_the_structures_mesh": 0.0, "parting_H1–H2_Å": 1.18, "bonded": "H to 1 Ru (×2)"}, "after": {"eV_against_the_top_on_the_structures_mesh": -0.69, "parting_H1–H2_Å": 3.14, "bonded": "H to 3 Ru (×2)"}}, "at_the_top": {"bonds_to_the_slab_Å": {"H1–Ru(s)": [1.66], "H2–Ru(s)": [1.66]}, "bader_charge_e": -0.12, "bader_charges_e": {"H1": -0.06, "H2": -0.06}, "work_function_eV": {"clean": 5.3, "with_it": 5.18}, "d_band_centre_of_the_bonded_atoms_when_clean_eV": -1.46, "largest_move_of_a_slab_atom_Å": 0.09, "wavenumbers_cm-1": "768i 166 181 288 1832 1906", "structure_Å": "H1 0.00 0.00 1.64; H2 -1.04 0.54 1.64; Ru(s) -0.51 0.30 0.09"}}, "doubts": ["Some of these results are doubtful; see the notes after them."], "notes_on_the_results": {"doubts": ["On PET-MAD the molecule broke as it landed in 9 of 40 tries, so it probably also has a faster way to split than this one."]}, "run_times": ["a search for a fragment's poses with the learned potential PET-MAD (66 atoms): 158 s on 16 vCPUs (AMD EPYC).", "a search for a step's saddles with the learned potential PET-MAD (66 atoms): 365 s on 16 vCPUs (AMD EPYC).", "rev-vdW-DF2 search for a saddle and its ends in our DFT code, with the learned potential PET-MAD choosing the steps (66 atoms): 274 s on 16 vCPUs (AMD EPYC).", "rev-vdW-DF2 relaxation of a slab in our DFT code (64 atoms): 29 s on 16 vCPUs (AMD EPYC).", "rev-vdW-DF2 single point on a slab in our DFT code, with a search for lower electronic states, 3 runs (64 to 66 atoms): 16 to 310 s each on 16 vCPUs (AMD EPYC).", "r²SCAN+rVV10 single point on a slab in our DFT code, with a search for lower electronic states, 2 runs (64 to 66 atoms): 104 to 130 s each on 16 vCPUs (AMD EPYC).", "optB88-vdW single point on a slab in our DFT code, with a search for lower electronic states, 2 runs (64 to 66 atoms): 32 to 36 s each on 16 vCPUs (AMD EPYC).", "RPBE single point on a slab in our DFT code, with a search for lower electronic states, 2 runs (64 to 66 atoms): 24 to 25 s each on 16 vCPUs (AMD EPYC).", "searches for saddles and their ends with a learned potential, and not DFT (66 atoms): 10 s on one shared H100.", "rev-vdW-DF2 force constants of an adsorbate by finite differences in our DFT code (66 atoms): 110 s on 16 vCPUs (AMD EPYC)."]}